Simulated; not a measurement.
{"formula": "Ba2YCu3O7", "space_group": "Pmmm", "property": "optical response and colour of a metal", "method": {"name": "r²SCAN", "program": "dft", "known_error": "In our tests on 21 metals, its reflectance near 633 nm missed the measured one by 4 percentage points in the median, but by 19 to 28 in copper, TiN and AuAl₂, and in an earlier test by 38 in VN."}, "notes": ["The spectrum is that of independent particles, without local fields or spin–orbit coupling. The free electrons' damping isn't calculated, but taken as 0.1 eV. The transitions between bands are smeared by 0.1 eV, and their lifetimes, which would smooth peaks and dips, are left out.", "A reflectance is a flat surface's at normal incidence, and the colour is that of its mirror reflection in daylight. They and ε are means over polarisations. The film is free-standing and has that mean ε, and the sunlight is AM1.5G. The sphere is far smaller than the wavelength, and a value for a range is a mean over photon energy.", "r²SCAN puts the filled d bands of Cu too high, so any transitions from them begin too low, in a true metal by some tenths of an eV. These are the figures of the magnetic order that is given, and can change much with that order. The plasma energy and colour can be far off if the moments are false.", "The lowest plasmon is taken as the first energy at which ε₁ rises through zero with an ε₂ under 2, or under 5 if that zero is sharp. The strongest peak of energy loss can lie far higher. Over 8 eV ε₁ often grazes zero, so the plasmon can be many eV wide, and another zero could have counted. Its energy hasn't been tested against measurement.", "The remaining notes are on the crystal's structure and ground state.", "Without a U, r²SCAN can turn an insulating oxide or halide with moments into a metal.", "r²SCAN can give a metal moments that are too large, or that the real one lacks, and can choose the wrong order."], "structure": {"cell": {"a": 3.819, "b": 3.868, "c": 11.639}, "sites": [["Ba", "2q", 0, 0, 0.318], ["Y", "1a", 0, 0, 0], ["Cu", "1h", 0.5, 0.5, 0.5], ["Cu", "2t", 0.5, 0.5, 0.1455], ["O", "1d", 0.5, 0, 0.5], ["O", "2r", 0, 0.5, 0.1221], ["O", "2s", 0.5, 0, 0.1224], ["O", "2t", 0.5, 0.5, 0.3411]], "relaxed_in": "r²SCAN", "starting_structure": "a measured one from the Crystallography Open Database"}, "values": {"unscreened_plasma_energy_of_free_electrons_eV": 2.28, "least_unscreened_plasma_energy_over_polarisations_eV": 0.47, "polarisation_of_plasmon_and_onset": "along b", "lowest_plasmon_eV": 18.95, "interband_onset_eV": null, "reflectance_percent": {"450 nm": 18, "550 nm": 18, "633 nm": 23, "650 nm": 25}, "permittivity_at_633_nm": {"ε1": 2.0, "ε2": 3.5}, "interband_ε2": {"0.5 eV": 7.1, "0.75 eV": 4.2, "1 eV": 8.8, "1.25 eV": 7.9, "1.5 eV": 5.8, "2 eV": 3.4, "3 eV": 2.8, "5 eV": 1.9}, "colour_CIELAB": {"L*": 51, "a*": 4, "b*": 1, "C*": 5}, "sunlight_absorbed_by_an_opaque_piece_percent": 71, "daylight_through_a_10_nm_film_percent": 69, "width_of_hyperbolic_range_eV": 0.47, "absorption_of_a_small_sphere_in_water_um2_per_um3": {"400 to 700 nm": 21, "700 to 1350 nm": 13}, "mean_interband_ε2_from_800_to_2500_nm": 6.7}, "measured": ["Measured: plasma energy 3 eV (ceramic, from integral of optical conductivity, infrared reflectivity).", "Measured: plasma energy 3.1 eV (300 K, optical reflectance and EELS)."], "ground_state": {"method": "r²SCAN", "program": "dft", "energy_above_hull_meV_per_atom": 9, "magnetic_order": "antiferromagnetic"}, "notes_on_the_results": {"notes": ["The free electrons' plasma energy is 2.28 eV (1.9 along a, 3.4 along b and 0.5 along c). The plasmon is given for light polarised along b, where the crystal conducts best. That polarisation's ε₁ first rises through zero at 0.89 eV, but with an ε₂ of 9.1 that is too damped to count as a plasmon. The lowest zero that is sharp, or has little loss, is the plasmon at 18.95 eV.", "Up to 8 eV, the mean ε₂ of the transitions between bands has a local peak of 9.3 at 1.1 eV. For light polarised along b, the ε₂ of the transitions between bands is already over 1 at 0.3 eV, the lowest energy that is looked at, so no onset is given. A clear window, in which it stays under 1 just above the plasmon, is looked for only where the plasmon lies under 5 eV.", "At 633 nm, by axis, ε is 2.0 + 2.4i along a, −0.92 + 3.1i along b and 5.0 + 5.0i along c. Depending on the polarisation, it reflects 13% along a, 33% along b and 24% along c, a contrast of 20 points.", "Between 0.5 and 5 eV, a small sphere of it in water absorbs with its most prominent peak at 3.05 eV, where its cross-section for each volume is 27 μm² per μm³ and ε is 0.43 + 2.6i for the polarisation that absorbs most. The sphere's plasmon needs ε₁ near −3.5 and a small ε₂.", "From 0.3 eV, the lowest energy that is looked at, to 0.77 eV the crystal is hyperbolic: ε₁ is negative for one polarisation and positive for another, and in both larger in size than ε₂. The loss matters least at 0.36 eV, where ε is −13 + 16i along a, −70 + 31i along b and 10 + 5.8i along c. Its upper end is set by the negative ε₁, where ε is −6.4 + 6.7i along b."]}, "run_times": {"this_property": ["r²SCAN single point with independent-particle optics (26 atoms, 243 k-points, 138 empty bands, spin-polarised): 98 min on 16 vCPUs (AMD EPYC)."]}}